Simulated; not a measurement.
{"formula": "Bi2Se3", "space_group": "P-3m1", "property": "infrared spectrum", "method": {"name": "r²SCAN+rVV10, from the harmonic vibrations at Γ and the Born charges, with the response to a field in r²SCAN", "program": "dft", "known_error": "In our tests of r²SCAN on 200 measured infrared and Raman lines of 41 crystals, half of the frequencies were within 1.6% and nine in ten within 7%, soft ones worst, but no intensity was compared with a measurement."}, "notes": ["By symmetry, the optical modes are 2A1g + 2Eg, seen in Raman spectra alone; and 2A2u + 2Eu, seen in infrared spectra alone.", "Only a few kinds of bond are examined in naming a mode's motion, so it may also stretch others.", "The lines are at their harmonic, transverse frequencies. Stability away from Γ wasn't calculated. Intensities are areas, averaged over directions and for a mole of the formula as it's written. A relative one has the largest as 100, and is null where symmetry forbids the line. Brackets give the direction of the field that is absorbed. Only the main shares of the kinetic energy are given.", "The remaining notes are on the crystal's structure and ground state.", "The ground state's two gaps alone don't show whether spin–orbit coupling has inverted the bands.", "Without spin–orbit coupling, the gap in r²SCAN+rVV10 of a compound of Pb, Bi or Po can be far wider than the real one, as it is in PbTe and Bi₂Te₃.", "With spin–orbit coupling a gap in r²SCAN+rVV10 is usually too narrow, unless the bands are inverted, so it needn't be nearer the real one than the gap without."], "caution": "Some of these results are doubtful; see the notes after them.", "structure": {"cell": {"a": 4.137, "c": 9.974}, "sites": [["Bi", "2d", "1/3", "2/3", 0.1941], ["Se", "1a", 0, 0, 0], ["Se", "2d", "1/3", "2/3", 0.65]], "relaxed_in": "r²SCAN+rVV10", "starting_structure": "a calculated one from the Alexandria database"}, "values": {"infrared_active_lines": 4, "strongest_line_cm-1": 80, "its_intensity_km_per_mol": 1931, "total_intensity_km_per_mol": 2187, "highest_polar_longitudinal_frequency_cm-1": 182, "lines": [{"frequency_cm-1": 41, "symmetry": "Eg", "relative_intensity": null, "raman_active": true, "kinetic_energy": "Bi 83%, Se 17%"}, {"frequency_cm-1": 75, "symmetry": "A1g", "relative_intensity": null, "raman_active": true, "kinetic_energy": "Bi 69%, Se 31%"}, {"frequency_cm-1": 80, "symmetry": "Eu (⊥ c)", "relative_intensity": 100, "raman_active": false, "kinetic_energy": "Se 67%, Bi 33%", "motion": "stretches Bi–Se"}, {"frequency_cm-1": 132, "symmetry": "Eg", "relative_intensity": null, "raman_active": true, "kinetic_energy": "Se 83%, Bi 17%"}, {"frequency_cm-1": 136, "symmetry": "Eu (⊥ c)", "relative_intensity": 5, "raman_active": false, "kinetic_energy": "Se 97%"}, {"frequency_cm-1": 153, "symmetry": "A2u (∥ c)", "relative_intensity": 5, "raman_active": false, "kinetic_energy": "Se 94%", "motion": "stretches Bi–Se"}, {"frequency_cm-1": 172, "symmetry": "A2u (∥ c)", "relative_intensity": 3, "raman_active": false, "kinetic_energy": "Se 70%, Bi 30%"}, {"frequency_cm-1": 184, "symmetry": "A1g", "relative_intensity": null, "raman_active": true, "kinetic_energy": "Se 69%, Bi 31%"}]}, "ground_state": {"method": "r²SCAN+rVV10", "program": "dft", "energy_above_hull_meV_per_atom": 0, "magnetic_order": "none"}, "notes_on_the_results": {"notes": ["The Born charges, as means over directions and each element's atoms, are 4.91 for Bi and −3.28 for Se. A line's dipole needn't follow from the mean Born charges, since their principal values run from 2.20 to 6.27 for Bi and from −4.56 to −0.84 for Se.", "Spin–orbit coupling more than halves the gap in r²SCAN+rVV10, so these values, which leave it out, may be far off.", "The remaining notes are on the crystal's structure and ground state.", "The crystal's relaxation began in space group C2/m with 5 atoms in the primitive cell, and ended within 0.03 Å of the higher symmetry of space group P-3m1."]}, "run_times": {"this_property": ["r²SCAN+rVV10 finite-difference Γ-point phonons with their ground state (5 atoms, 243 k-points): 2.9 min on 16 vCPUs (AMD EPYC).", "r²SCAN DFPT permittivity and Born charges with their ground state (5 atoms, 243 k-points, 1,176-point k-mesh for the field's response in a reduced basis, 3,200-point k-mesh for the sum of the electric susceptibility): 3.1 min on 16 vCPUs (AMD EPYC).", "Together these used 97 vCPU-minutes."]}}